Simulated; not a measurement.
{"formula": "La10Sn4N3", "space_group": "I4/mmm", "property": "plasma frequency and Fermi velocity", "method": {"name": "r²SCAN", "program": "The DFT code and BoltzTraP2 26.3.1", "known_error": "In our tests on 28 metals, its plasma frequencies missed the measured ones by 13% in the median and were mostly too high, most of all in the magnets Fe and FeSn, at 1.7 and 2.6 times the measured."}, "notes": ["BoltzTraP2 interpolated the bands from 2436 irreducible k-points. The sums over the Fermi surface are at 300 K, without spin–orbit coupling. The plasma frequency is Drude's, unscreened. All electrons are taken to have one mean free path λ, which isn't calculated. Correlations that make electrons heavier are left out."], "values": {"plasma_frequency_eV": 2.76, "rms_fermi_velocity_1e5_m_per_s": 3.55, "resistivity_times_mean_free_path_1e-16_ohm_m2": 24.2, "lowest_plasma_frequency_eV": 1.6, "highest_plasma_frequency_eV": 3.18, "resistivity_times_mean_free_path_along_best_axis_1e-16_ohm_m2": 18.8, "resistivity_times_mean_free_path_along_worst_axis_1e-16_ohm_m2": 57.1}, "structure": {"cell": {"a": 5.081, "c": 37.095}, "sites": [["La", "4c", 0, 0.5, 0], ["La", "4e", 0, 0, 0.0678], ["La", "4e", 0, 0, 0.2106], ["La", "8g", 0, 0.5, 0.1368], ["Sn", "4e", 0, 0, 0.301], ["Sn", "4e", 0, 0, 0.4317], ["N", "2a", 0, 0, 0], ["N", "4e", 0, 0, 0.1423]], "relaxed_in": "r²SCAN", "starting_structure": "a calculated one from the Alexandria database"}, "ground_state": {"method": "r²SCAN", "program": "dft", "energy_above_hull_meV_per_atom": 7, "magnetic_order": "none"}, "notes_on_the_results": {"notes": ["The plasma frequency is 3.18 eV in the ab plane and 1.60 along c, with a root mean square of 2.76. On their own k-mesh, these sums have 0.65 states per eV and atom at the Fermi level.", "The resistivity times λ is 18.8 × 10⁻¹⁶ Ω m² in the ab plane and 57.1 along c, with a harmonic mean of 24.2."]}, "run_times": {"this_property": ["r²SCAN single point with band energies, 13 runs (17 atoms, 128 k-points): from 16 s (bands at 30 k-points) to 3.3 min (bands at 812 k-points) on 16 vCPUs, summing to 19 min.", "BoltzTraP2, band interpolation and Boltzmann transport, 6 runs (17 atoms, 12 bands): from 2 s (30 irreducible k-points) to 42 s (2,436 irreducible k-points) on 4 vCPUs (Intel Xeon), summing to 60 s.", "Together these used 5.0 vCPU-hours."]}}